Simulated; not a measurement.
{"formula": "AlPO4·2H2O", "space_group": "P2_1/c", "property": "surface energy and band edges", "of": {"face": "(0 1 0)", "termination": "H, with O at 0.23 Å and OH at 0.96 Å beneath it as cut"}, "method": {"name": "r²SCAN on a slab, with HSE06 for the band edges that are marked so", "program": "dft", "known_error": "In our tests on ten faces, ionisation energies were on average 0.4 eV off in HSE06 and 0.8 in r²SCAN, and up to 1.1 and 1.7 too low (MgO), and seven faces' affinities 0.3 and 0.4 eV off on average, and up to 0.9 and 1.2; the surface energy is untested."}, "notes": ["The band edges are the crystal's own, and leave out the face's states in the gap.", "The cut isn't flat, but goes round some atoms.", "The cut breaks 4.6 Al–O (1.91 Å) bonds per nm², besides 9.2 H···O (1.60 to 1.68 Å) hydrogen bonds, for the two new faces together.", "The slab is bare and stoichiometric. A learned potential (PET-OMat) chose its cut and starting positions, from which r²SCAN relaxed it, with its middle held. A reconstruction may have been missed.", "The remaining notes are on the crystal's structure and ground state.", "The gap in r²SCAN is typically 20 to 30% too narrow, by our tests."], "caution": "Some of these results are doubtful; see the notes after them.", "structure": {"cell": {"a": 5.167, "b": 9.56, "c": 9.816, "beta": 121}, "sites": [["Al", "4e", 0.102, 0.1769, 0.1971], ["H", "4e", 0.1158, 0.04, 0.7721], ["H", "4e", 0.2944, 0.1657, 0.5004], ["H", "4e", 0.394, 0.5638, 0.322], ["H", "4e", 0.4364, 0.6698, 0.0292], ["P", "4e", 0.2733, 0.6446, 0.682], ["O", "4e", 0.09, 0.6754, 0.7625], ["O", "4e", 0.1296, 0.7163, 0.5193], ["O", "4e", 0.189, 0.557, 0.3044], ["O", "4e", 0.2837, 0.0155, 0.1674], ["O", "4e", 0.3522, 0.1422, 0.4228], ["O", "4e", 0.4053, 0.2027, 0.7124]], "relaxed_in": "r²SCAN", "starting_structure": "a measured one from the Crystallography Open Database", "slab": {"atoms": 144, "thickness_A": 28.7, "surface_cell": {"a": 5.17, "b": 8.41, "gamma": 89.2}}}, "values": {"surface_energy_J_per_m2": 0.4, "ionisation_energy_eV": 7.84, "electron_affinity_eV": 1.44, "ionisation_energy_hse06_eV": 8.71, "electron_affinity_hse06_eV": 1.09, "gap_at_face_eV": 6.17, "filled_surface_states_above_valence_top_eV": 0.22, "tensile_surface_stress_averaged_over_directions_N_per_m": -0.6, "outer_atoms_move_out_from_slab_middle_A": {"H": 0.15}}, "ground_state": {"method": "r²SCAN", "program": "dft", "energy_above_hull_meV_per_atom": 0, "magnetic_order": "none"}, "notes_on_the_results": {"notes": ["Relaxing forms new H–O bonds of 1.01 Å.", "It moves H atoms by up to 2.9 Å, so the values are of a face that has rearranged, and may no longer end as it was cut.", "The gap is wider than any in our tests, so the band edges may be off by more than in those."]}, "run_times": {"this_property": ["The learned potential PET-OMat, first guess at the structure, which DFT may not use (48 atoms): 29 s on 4 vCPUs (AMD EPYC).", "The learned potential PET-OMat, screening and relaxations of candidate slabs, 5 runs: from 9 s (at most 128 atoms) to 29 min (at most 200 atoms, 10 faces) on 16 vCPUs (AMD EPYC), summing to 52 min.", "r²SCAN relaxation in a fixed cell, 8 runs (cell with vacuum): from 28 s (96 atoms, 8 k-points, 8 steps) to 2.2 min (144 atoms, 8 k-points, 8 steps) on 16 vCPUs, summing to 8.0 min.", "r²SCAN single point, 15 runs: from 5 s (48 atoms, 36 k-points) to 2.8 min (192 atoms, 9 k-points, cell with vacuum) on 16 vCPUs, summing to 8.9 min.", "r²SCAN single point with band energies, 5 runs: from 14 s (48 atoms, 24 k-points, bands at 1 k-point) to 1.8 min (192 atoms, 9 k-points, bands at 14 k-points, cell with vacuum) on 16 vCPUs, summing to 6.0 min.", "r²SCAN single point with band energies (48 atoms, 12 k-points, bands at 1 k-point): 15 s on 4 vCPUs (AMD EPYC).", "HSE06 single point, 5 runs: from 13 s (48 atoms, 12 k-points) to 5.0 min (144 atoms, 4 k-points, cell with vacuum) on 16 vCPUs, summing to 10 min.", "Together these used 23 vCPU-hours.", "These runs were for 4 cuts of its faces together."]}}